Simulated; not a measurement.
{"material": "amorphous Zn₆₀Sn₂₃In₁₇ oxide", "family": "amorphous oxide semiconductors", "design": {"base": "Zn", "second": "In", "second_percent": 17, "third": "Sn", "third_percent": 23, "fourth": null, "fourth_percent": 0}, "nominal_atomic_percent": {"In": 7.34, "O": 56.8, "Sn": 9.94, "Zn": 25.92}, "method": "The learned potential PET-MAD-S 1.6 cooled 6 melts of about 101 atoms (starting temperature 3300 to 4000 K) at 74 to 88 K/ps, with its pressure corrected to DFT's, to 45% of their starting temperature, and then to 300 K in a few ps. r²SCAN+rVV10 then relaxed each glass's atoms and volume at 0 K. Springs kept the hot anions from pairing. So fast a quench leaves more disorder than a real glass has, and the composition may really crystallise or unmix. VASP then calculated the cells in r²SCAN+rVV10 at one k-point, without spin. A cell counts as relaxed if no force is over 0.15 eV/Å. A learned potential proposes how the ions follow a strain or a field, and directions in which it slides are pinned. That can leave one cell's modulus a fifth too high. The moduli are Voigt's averages, an upper bound. Neighbours are counted within 1.32 times the cation's usual distance to its three nearest anions, and their means are over the cations. The mean bond length averages each kind of bond's median. The formation energy is from the elements' crystals and molecules, whose runs had their own cutoff and k-meshes, with no correction. The electrons' responses are plain r²SCAN's. ε∞ is from our DFT code, by perturbation theory on a 3×3×3 mesh, with the cells as VASP had relaxed them. The ions' part of κ is VASP's, with Born charges from a finite field at one k-point. The spectrum is VASP's, of independent electrons on a 3×3×3 mesh, with the empty bands raised by HSE06's shift. Tauc's line is fitted where α is 30,000 to 200,000 per cm, and no gap is given where it ends well below the cells' lowest transitions. The index is at 633 nm, from our DFT code's ε∞, with that spectrum's dispersion.", "check_against_measurements": {"summary": "Against measurements on dense films and bulk glasses of oxides and oxynitrides, this method's mean error, and its root-mean-square error in a change, were: density 1% low and 5% (45 cases); Young's modulus 18% low and 21% (29 cases); index 1% high and 3% (34 cases); dielectric constant κ 3% low and 37% (76 cases); Tauc gap 13% low and 23% (31 cases, and 1 with no value). Over amorphous materials of all sorts, they were 1% high and 2% for 50 bond lengths, and 1% high and 13% for 53 coordination numbers. No formation energy or thermal conductivity was compared. Those cases had ε∞ from VASP's finite field at one k-point, so the index and κ with our DFT code's ε∞ haven't been compared with measurements.", "properties": {"density": {"bar": "met", "least_change_taken_as_resolved": "12%"}, "Young's modulus": {"bar": "missed, with an error in a change of 21% (23% among films), against a bar of 11% and 64% for predicting no change", "least_change_taken_as_resolved": "26%"}, "refractive index": {"bar": "missed, with an error in a change of 4.1% among films, against a bar of 3.5% and 19% for predicting no change", "least_change_taken_as_resolved": "7%"}, "dielectric constant κ": {"bar": "missed, with an error in a change of 37% (45% among films), against a bar of 15% and 90% for predicting no change", "least_change_taken_as_resolved": "57%"}, "mean bond length": {"bar": "missed, with an error in a change of 2.7% among films, against a bar of 2% and 22% for predicting no change", "least_change_taken_as_resolved": "4%"}, "mean coordination number": {"bar": "missed, with an error in a change of 13% (15% among films), against a bar of 10% and 69% for predicting no change", "least_change_taken_as_resolved": "17%"}}}, "density_g_per_cm3": {"mean": 6.17, "standard_error": 0.051, "cells": 6}, "youngs_modulus_gpa": {"mean": 104.087, "standard_error": 4.612, "cells": 6}, "refractive_index": {"mean": 2.163, "standard_error": 0.008, "cells": 4}, "static_dielectric_constant": {"mean": 15.35, "standard_error": 0.447, "cells": 4}, "mean_coordination": {"mean": 4.831, "standard_error": 0.052, "cells": 6}, "mean_bond_length_angstrom": {"mean": 2.04, "standard_error": 0.003, "cells": 6}, "formation_energy_ev_per_atom": {"mean": -1.658, "standard_error": 0.008, "cells": 6}, "reuss_lower_bound_on_youngs_modulus_gpa": 95.294, "neighbours": {"In": {"O": {"number": 5.591, "median_distance_angstrom": 2.146}}, "O": {"In": {"number": 0.717, "median_distance_angstrom": 2.146}, "Sn": {"number": 0.977, "median_distance_angstrom": 2.054}, "Zn": {"number": 1.983, "median_distance_angstrom": 1.994}}, "Sn": {"O": {"number": 5.583, "median_distance_angstrom": 2.054}}, "Zn": {"O": {"number": 4.331, "median_distance_angstrom": 1.994}}}, "notes_on_the_results": {"remarks": ["HSE06's highest filled and lowest empty levels at Γ, which may be a defect's, lie 2.33, 2.13, 2.14, 2.34 eV apart in the cells. It puts the six levels on each side of the gap 1.20 eV further apart, on average, than r²SCAN does.", "No Tauc gap is given, since the fitted line ends below the cells' lowest transitions.", "The cells' own indices are 2.148, 2.183, 2.156, 2.164, and those cells' mean density is 6.183 g/cm³."]}, "run_times": ["r²SCAN response to a field in our DFT code, 4 runs (97 to 102 atoms): 26 to 35 s each on one H100."]}